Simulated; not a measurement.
{"formula": "FrBrF4", "space_group": "Immm", "property": "electric field gradients and quadrupole couplings", "method": {"name": "r²SCAN", "program": "dft", "known_error": "In our tests on 74 crystals, 83 quadrupole couplings of various elements lay typically 10% from the measured ones, and within 25% four times in five, though small ones can be far off."}, "notes": ["The gradients are for atoms at rest. Vzz is the tensor's principal value of largest size. A coupling is the size of eQVzz/h, for the isotope's tabulated quadrupole moment Q (Stone, IAEA, INDC(NDS)-0833, 2021). A site's number counts its element's sites in the structure's order.", "We haven't compared a gradient at Fr with measurement, so the known error doesn't cover it.", "The values leave out spin–orbit coupling.", "The remaining notes are on the crystal's structure and ground state.", "Nearly all the compounds of Fr from which the hull is built are copies of like elements' compounds, so a missing competing phase is likelier than usual.", "The gap of a halide in r²SCAN is typically 25 to 35% too narrow, by our tests."], "structure": {"cell": {"a": 5.644, "b": 7.032, "c": 12.489}, "sites": [["Fr", "4i", 0, 0, 0.2171], ["Br", "2b", 0, 0.5, 0.5], ["Br", "2d", 0.5, 0, 0.5], ["F", "4g", 0, 0.2288, 0], ["F", "4j", 0.5, 0, 0.3459], ["F", "8l", 0, 0.3108, 0.3898]], "relaxed_in": "r²SCAN", "starting_structure": "a guess, made by putting other elements into another crystal's structure, with its cell estimated from like compounds, by learned potentials and a fit to DFT's volumes"}, "values": {"sites": {"Fr": {"Vzz_1e21_V_per_m2": -8.58, "asymmetry": 0.42}, "Br1": {"Vzz_1e21_V_per_m2": -155, "asymmetry": 0.0, "Vzz_axis": "along a", "isotope": "79Br", "quadrupole_coupling_size_MHz": 1160, "highest_NQR_line_MHz": 580}, "Br2": {"Vzz_1e21_V_per_m2": -156, "asymmetry": 0.01, "Vzz_axis": "along a", "isotope": "79Br", "quadrupole_coupling_size_MHz": 1161, "highest_NQR_line_MHz": 580}, "F1": {"Vzz_1e21_V_per_m2": 20.3, "asymmetry": 0.24}, "F2": {"Vzz_1e21_V_per_m2": 19.8, "asymmetry": 0.17}, "F3": {"Vzz_1e21_V_per_m2": 20.3, "asymmetry": 0.15}}}, "ground_state": {"method": "r²SCAN", "program": "dft", "energy_above_hull_meV_per_atom": 0, "magnetic_order": "none"}, "notes_on_the_results": {"notes": ["By Löwdin's projections, Br1's p orbital along the axis of Vzz holds 1.98 electrons, and the two across it 0.82 each on average; Br2's p orbital along the axis of Vzz holds 1.99 electrons, and the two across it 0.81 each on average. These counts move charge from anions to cations, so they compare only between sites with like neighbours, and to about 0.03 electron. In our tests such counts followed large changes of a gradient, but not always those of about 10%."]}, "run_times": {"this_property": ["r²SCAN single point with electric field gradients (12 atoms, 147 k-points): 17 s on 4 vCPUs (Intel Xeon).", "r²SCAN single point (12 atoms, 147 k-points): 28 s on 4 vCPUs (Intel Xeon).", "Together these used 3.0 vCPU-minutes."]}}